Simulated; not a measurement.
{"formula": "C8H10N4O4", "space_group": "P-1", "property": "effective masses", "method": {"name": "r²SCAN+rVV10 without spin–orbit coupling or phonons, as the bare bands' conductivity masses, averaged over each edge's carriers at 300 K", "program": "The DFT code and BoltzTraP2 26.3.1"}, "notes": ["A carrier's mass is the harmonic mean over directions.", "The distance to the next band is the least at one k-point, among the states within 0.1 eV of the edge.", "Coordinates of k are in the reciprocal axes of the conventional cell.", "The remaining notes are on the crystal's structure and ground state.", "In a crystal of molecules, the gap in r²SCAN+rVV10 was typically 35 to 45% narrower than by G₀W₀ in our tests."], "values": {"electron_mass_mₑ": 5.0, "electron_masses_by_direction_mₑ": {"at 23° from [011]": 2.4, "at 12° from b": 8.0, "at 11° from the normal to the bc plane": 21}, "electron_density_of_states_mass_mₑ": 7.1, "effective_density_of_conduction_states_at_300_K_per_cm3": 4.7e+20, "conduction_bottom_at": "near k = (0.13, 0.08, −0.52)", "distance_to_the_next_conduction_band_eV": 0.14, "hole_mass_mₑ": 12, "hole_masses_by_direction_mₑ": {"at 2° from [11−1]": 6.7, "at 20° from [1−10]": 14, "at 26° from [011]": 30}, "hole_density_of_states_mass_mₑ": 16, "effective_density_of_valence_states_at_300_K_per_cm3": 1.5e+21, "valence_top_at": "near k = (−0.44, 0.26, 0.33)", "distance_to_the_next_valence_band_eV": 0.0}, "structure": {"cell": {"a": 8.17, "b": 8.052, "c": 8.391, "alpha": 111.45, "beta": 99.7, "gamma": 109.91}, "sites": [["C", "2i", 0.0406, 0.1986, 0.2985], ["C", "2i", 0.1095, 0.7686, 0.6362], ["C", "2i", 0.1513, 0.3926, 0.9179], ["C", "2i", 0.1614, 0.8406, 0.5161], ["C", "2i", 0.2385, 0.2842, 0.9821], ["C", "2i", 0.3199, 0.644, 0.6269], ["C", "2i", 0.372, 0.7145, 0.5054], ["C", "2i", 0.3853, 0.2468, 0.9105], ["H", "2i", 0.0155, 0.7005, 0.8876], ["H", "2i", 0.0009, 0.3114, 0.8689], ["H", "2i", 0.0982, 0.9226, 0.4737], ["H", "2i", 0.192, 0.539, 0.0294], ["H", "2i", 0.1964, 0.4139, 0.8095], ["H", "2i", 0.2793, 0.0168, 0.1734], ["H", "2i", 0.3092, 0.8872, 0.2693], ["H", "2i", 0.3858, 0.5648, 0.672], ["H", "2i", 0.4791, 0.693, 0.4516], ["H", "2i", 0.4498, 0.876, 0.0825], ["O", "2i", 0.1306, 0.129, 0.3614], ["O", "2i", 0.2957, 0.8975, 0.1544], ["O", "2i", 0.4361, 0.3085, 0.8056], ["O", "2i", 0.4492, 0.1431, 0.9693], ["N", "2i", 0.0716, 0.254, 0.1669], ["N", "2i", 0.1878, 0.6696, 0.6916], ["N", "2i", 0.2026, 0.2214, 0.0988], ["N", "2i", 0.2919, 0.8122, 0.4497]], "relaxed_in": "r²SCAN+rVV10", "starting_structure": "a measured one from the Crystallography Open Database"}, "ground_state": {"method": "r²SCAN+rVV10", "program": "dft", "energy_above_hull_meV_per_atom": 236, "magnetic_order": "none"}, "notes_on_the_results": {"notes": ["The conduction band comes within 0.02 eV of its bottom at the zone-boundary point k = (0, 0, 0.5) too.", "The valence band comes within 0.02 eV of its top at the zone-boundary point k = (0, 0, 0.5) too.", "The remaining notes are on the crystal's structure and ground state.", "Its volume ends 6% smaller than in the measured structure from which it began. The calculation leaves out thermal and zero-point expansion."], "on_the_method": {"known_error": "We have no test on crystals of molecules or on bands as narrow as its electrons' and holes', whose masses depend strongly on the functional, and whose real carriers often hop as small polarons."}}, "run_times": {"this_property": ["r²SCAN+rVV10 single point with band energies, 6 runs (52 atoms, 3×3×3 k-mesh): from 7 s (bands at 2 k-points) to 41 s (bands at 320 k-points) on 16 vCPUs, summing to 2.4 min.", "BoltzTraP2, band interpolation and Boltzmann transport (52 atoms, 8 bands, 523 irreducible k-points): 7 s on 4 vCPUs (AMD EPYC).", "Together these used 38 vCPU-minutes."]}}